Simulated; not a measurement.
{"formula": "DyBO3", "space_group": "P-1", "property": "relaxed structure and formation energy", "method": {"name": "r²SCAN", "program": "our DFT code", "known_error": "On compounds of trivalent lanthanides with 4f in the core in our tests, it missed measured volumes by 1.5% and five formation enthalpies by 0.1 eV per atom on average. Its competing phases and elements may have used any of our builds. Put on one zero, their energies agreed within 0.13 meV per atom in nine of ten, but about one magnetic run in fifty ended in another state."}, "notes": ["The hull is built from a list of measured and predicted phases of these elements, in the same method. Most of those were relaxed by a learned potential and then loosely by DFT, which in a few left the potential's cell as it was.", "A label such as Dy1 counts that element's sites, in the structure's order.", "The measured crystal that matches it was made under high pressure, and may be only metastable at normal pressure.", "A real form can lie above another if it is made at high pressure or temperature. DFT can also misrank two forms, as r²SCAN puts rutile above anatase, and hcp Co above bcc.", "Dy is calculated as trivalent, with its 4f electrons held in the core, so their moment and levels are left out. Its PAW file is pslibrary's, regenerated with an added f projector that was set by agreement with VASP.", "Holding 4f in the core leaves false steps in formation energy from one lanthanide to the next. In our tests against measurement, and relative to La₂O₃, the sesquioxides in plain r²SCAN are bound too weakly by 0.4 eV for each Pr, 0.25 for Nd and 0.1 for Sm, and too strongly by up to 0.1 for Tb to Er and 0.2 for Tm. Gd's and Lu's, with 4f in the valence, are 0.15 and 0.2 too weak on that scale. The steps are smaller in alloys. The energy above the hull mostly cancels these steps. A frozen 4f shell overstates the lanthanides' contraction. In our r²SCAN tests against measured cells, insulators' volumes were typically 2% too large with Pr or Nd and 1 to 2% too small with Dy to Tm, against 0.5% too large with Y, La or Lu.", "The gap in r²SCAN is usually too narrow, but the 4f levels that are left out, above all Pr's and Tb's, can really lie inside a wide gap, and make the real one narrower still."], "structure": {"cell": {"a": 6.109, "b": 6.35, "c": 6.354, "alpha": 92.3, "beta": 107.82, "gamma": 108.03}, "sites": [["Dy", "2i", 0.0542, 0.3435, 0.2712], ["Dy", "2i", 0.4396, 0.2209, 0.8189], ["B", "2i", 0.0225, 0.7863, 0.2386], ["B", "2i", 0.4853, 0.2675, 0.2793], ["O", "2i", 0.0355, 0.0243, 0.774], ["O", "2i", 0.0906, 0.3688, 0.6451], ["O", "2i", 0.1528, 0.7174, 0.1246], ["O", "2i", 0.3697, 0.385, 0.1274], ["O", "2i", 0.3815, 0.8392, 0.7958], ["O", "2i", 0.4451, 0.261, 0.4762]], "relaxed_in": "r²SCAN", "before_relaxation": {"source": "a measured one from the Crystallography Open Database", "space_group": "P-1", "cell": {"a": 6.146, "b": 6.386, "c": 6.389, "alpha": 92.52, "beta": 107.65, "gamma": 108.29}, "sites": [["Dy", "2i", 0.0551, 0.345, 0.2714], ["Dy", "2i", 0.4403, 0.22, 0.817], ["B", "2i", 0.0222, 0.7868, 0.2399], ["B", "2i", 0.4897, 0.2686, 0.2815], ["O", "2i", 0.0327, 0.0246, 0.7716], ["O", "2i", 0.0894, 0.3664, 0.6455], ["O", "2i", 0.1516, 0.718, 0.124], ["O", "2i", 0.3722, 0.383, 0.1289], ["O", "2i", 0.3794, 0.839, 0.7966], ["O", "2i", 0.4555, 0.2643, 0.4773]]}}, "values": {"formation_energy_eV_per_atom": -3.38, "energy_above_hull_meV_per_atom": 23, "band_gap_eV": 6.13, "gap_is_direct": false, "least_direct_gap_eV": 6.16, "density_g_per_cm3": 6.66, "volume_Å3_per_atom": 11.03, "magnetic_order_without_4f_moments": "none", "dimensions_of_bonding": 3, "is_polar": false, "nearest_neighbours_Å": {"B–O": 1.35, "Dy–O": 2.21}, "neighbours": {"Dy1": "8 O at 2.21 to 2.57 Å [1 more O at 3.19 Å]", "Dy2": "8 O at 2.21 to 2.55 Å", "B1 and B2": "3 O at 1.35 to 1.40 Å", "O1": "1 B at 1.35 Å and 2 Dy at 2.21 and 2.32 Å", "O2, O3, O4 and O5": "1 B at 1.38 to 1.40 Å and 3 Dy at 2.31 to 2.55 Å", "O6": "1 B at 1.35 Å and 2 Dy at 2.21 and 2.57 Å"}, "shortest_distances_of_other_pairs_Å": {"Dy–B": 2.72, "Dy–Dy": 3.67}, "lowest_mixture_of_other_formulas": [{"formula": "Dy4B6O15", "space_group": "C2/c", "share_of_atoms": 0.833, "formation_energy_eV_per_atom": -3.215, "structure_is_from": "the Materials Project"}, {"formula": "Dy2O3", "space_group": "Ia-3", "share_of_atoms": 0.167, "formation_energy_eV_per_atom": -3.911, "structure_is_from": "the Materials Project"}], "energy_above_that_mixture_meV_per_atom": -50}, "measured": ["Measured at 200 K: a = 6.146 Å, b = 6.386 Å, c = 6.389 Å, α = 92.52°, β = 107.65° and γ = 108.29° (Emme and Huppertz, Acta Crystallographica C, 2004; COD 2014429). That crystal was made under high pressure. The relaxed volume is 1.6% smaller. In the measured cell, the relaxed fractional coordinates put every atom within 0.06 Å of its measured place.", "Measured: density 7.113 g/cm³ (χ-DyBO3 (triclinic), polymorph made under high pressure)."], "notes_on_the_results": {"notes": ["DFT reaches this structure both by itself and after a learned potential has taken the relaxation's first steps. No distortion of lower symmetry was looked for, except any that an order of spins or orbitals brings, so the crystal may be unstable against one.", "Through its 8 O, each Dy shares edges with 6 Dy and 2 B, and corners with 2 Dy and 4 B. Through its 3 O, each B shares edges with 2 Dy, and corners with 4 Dy.", "The formation energy is relative to hcp Dy (taken without spin, though weak 5d moments would lower that metal by about 20 meV per atom in r²SCAN with 4f frozen), α-rhombohedral B and O₂ molecules.", "The crystal lies 23 meV per atom above another structure of this formula, one built by analogy with a form of ErBO₃, in space group C2/c. That structure has a formation energy of −3.404 eV per atom and 10.8 Å³ per atom, and is listed with 30 atoms in its primitive cell. On its own mesh of k-points, that structure's gap is 6.1 eV in r²SCAN.", "The relaxed crystal is itself among the listed phases, one from the Materials Project, and the Materials Project or the COD lists a sample in its space group.", "No moments survive from a start with parallel spins.", "The band gap is indirect, from Γ to the zone-boundary point k = (0.5, −0.5, 0). The least direct gap lies at Γ. Here k is in the reciprocal axes of the conventional cell."]}, "run_times": {"relaxation_and_ground_state": ["The learned potential PET-OMat, first guess at the structure, which DFT may not use (20 atoms): 15 s on 4 vCPUs (Intel Xeon).", "Our DFT code, r²SCAN single point, 3 runs (20 atoms): from 9 s (48 k-points, spin-polarised) to 9 s (175 k-points) on 16 vCPUs (AMD EPYC), summing to 27 s.", "Our DFT code, r²SCAN relaxation, 2 runs (20 atoms): 13 s (36 k-points, 5 steps) and 15 s (48 k-points, 7 steps) on 16 vCPUs (AMD EPYC).", "Our DFT code, r²SCAN single point with band energies, 2 runs (20 atoms, 48 k-points): 8 s (bands at 44 k-points) and 13 s (bands at 161 k-points) on 16 vCPUs (AMD EPYC).", "Our DFT code, r²SCAN single point with band energies (20 atoms, 48 k-points, bands at 15 k-points): 18 s on 4 vCPUs (AMD EPYC).", "Together these used 22 vCPU-minutes."]}}